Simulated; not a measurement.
{"formula": "V3Ir", "space_group": "Pm-3n", "property": "relaxed structure and ground state", "method": {"name": "AM05", "program": "VASP 6.6.1", "in_general": "The crystal is relaxed with density functional theory in VASP, a plane-wave PAW code, using AM05, a GGA functional, with spin. DFT starts from a learned potential's guess (PET-MAD or PET-OMat) where that lies near the starting structure, and from the starting structure too where the guess goes far. A few collinear magnetic orders are tried wherever a moment survives, and the relaxation keeps the starting symmetry unless such an order lowers it. All this is at 0 K, for perfectly ordered crystals, without zero-point energy, spin–orbit coupling, a Hubbard U or long-range dispersion forces. VASP gives the energies, forces and stresses, and our own optimiser moves the atoms and the cell, with the stress corrected for the finite cutoff."}, "structure": {"cell": {"a": 4.723}, "sites": [["V", "6c", 0.25, 0, 0.5], ["Ir", "2a", 0, 0, 0]], "relaxed_in": "AM05", "starting_structure": "a measured one from the Crystallography Open Database", "before_relaxation": {"space_group": "Pm-3n", "cell": {"a": 4.786}, "sites": [["V", "6c", 0.25, 0, 0.5], ["Ir", "2a", 0, 0, 0]]}}, "values": {"volume_Å3_per_atom": 13.17, "density_g_per_cm3": 10.88, "formation_energy_eV_per_atom": -0.495, "band_gap_eV": 0.0, "magnetic_order": "none"}, "measured": ["Measured at an unlisted temperature: a = 4.786 Å (Giessen et al., Journal of the Less-Common Metals 13, 62, 1967; COD 1523683). The relaxed volume is 3.9% smaller."], "notes_on_the_results": {"notes": ["Relaxed V₃Ir: space group Pm-3n, 8 atoms in the primitive cell, 13.17 Å³ per atom, 10.88 g/cm³", "Neighbours: V has 10 V (2 at 2.36 and 8 at 2.89 Å) and 4 Ir at 2.64 Å. Ir has 12 V at 2.64 Å [icosahedron].", "Formation energy: −0.495 eV per atom, from bcc V (space group Im-3m) and fcc Ir (space group Fm-3m).", "Magnetism: no moments. No lower state came from starting with parallel or opposed spins.", "Band gap (AM05): none, so it is a metal. The density of states at the Fermi level, averaged over about 0.1 eV, is 0.61 per eV per atom."]}, "run_times": {"this_calculation": ["VASP, AM05 single point, 6 runs (8 atoms): from 20 s (256 k-points, light settings) to 84 s (256 k-points, spin-polarised, light settings) on 16 vCPUs, summing to 5.4 min.", "VASP, AM05 single point, 3 runs (16 atoms, 128 k-points, spin-polarised, light settings): 2.0 to 2.5 min each on 32 vCPUs, summing to 6.6 min.", "The learned potential PET-OMat, finite-difference Hessian to precondition DFT's relaxation (8 atoms): 12 s on 4 vCPUs (AMD EPYC).", "VASP, AM05 relaxation (8 atoms, 256 k-points, 3 steps): 1.8 min on 16 vCPUs (AMD EPYC).", "VASP, AM05 single point with band energies (8 atoms, 500 k-points, bands at 72 k-points): 92 s on 16 vCPUs (AMD EPYC).", "Together these used 5.8 vCPU-hours."]}}